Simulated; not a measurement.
{"material": "amorphous SiO₂/largely crystalline HfO₂ with an oxide layer of 75% Ti and 25% Tc", "family": "dipole layers between amorphous silica and largely crystalline hafnia", "design": {"dopant": "Tc", "codopant": "Ti", "share": 75}, "added_cations_1e14_per_cm2": {"Tc": 1.81, "Ti": 5.44}, "method": "Learned potentials made this structure. NEP89 quenched the two films, and PET-MAD relaxed them, and then, with every mass set to 25 u, melted the middle of the stack at 5000 K, held it at 3200 K for 4.5 ps, cooled it to 1400 K in 9 ps and then to 100 K, and relaxed it. r²SCAN at 500 eV (PAW, Γ point, dipole correction) then relaxed it for up to 12 steps, towards 0.12 eV/Å. Atoms tagged 0 stayed where the potentials put them, and those tagged 2 moved as one body. The undoped stacks' and crystalline oxides' values were calculated beforehand in the DFT code, with the same PAW files. A threshold shift is the vacuum step of a blank, which is the same stack with a layer of HfO₂, less this stack's. In trials with Tc alone, no chain of bonds joined the silica to the hafnia in 8 of 11 cells. The shift of such a cell is that of two separate faces with the oxide between them, and not of a bonded gate stack.", "check_against_measurements": "This method missed its check: for six elements, differences between mean shifts were 0.32 V off, where 0.25 was allowed and predicting no change gives 0.44. That supports a large change's direction, and not its size. The other quantities are unchecked. No measured shift was compared for Tc. Measured with Ti alone, in other stacks: about +0.25 V for 1 nm of its oxide (Maeng et al., Applied Physics Letters 96, 082905, 2010).", "limits": "There is no silicon channel, gate metal or fixed charge, and the layer was put at the interface by hand. The potentials have no explicit long-range electrostatics. PET-MAD's energies favour large dipoles more than r²SCAN's do, so it probably exaggerates differences between layers. The slab's free faces can set its gap. The melt's height is fixed by an assumed volume for each oxide, which the added thickness mostly repeats.", "note": "This is one small glass. Its step scatters from glass to glass by 0.6 to 1.2 V, depending on the layer, so only the mean of many is a prediction. A state's shares are as the DFT code divides it among the atoms, and another division would give other shares.", "zero_of_the_shifts": "The blank only adds HfO₂ to HfO₂, which should shift nothing, yet its vacuum step lies 0.26 ± 0.05 V from that of the stack with no layer, for an unknown cause. So the zero of these shifts is unsure by about that much, and those from the blank were mostly more negative than the measured ones.", "threshold_shift_of_all_cells_V": {"mean": -0.349, "standard_error": 0.079, "cells": 114, "mean_from_the_stack_with_no_layer": -0.101}, "r2SCAN": {"vacuum_step_hafnia_less_silica_eV": -1.831, "slab_gap_eV": 1.37, "highest_filled_state_shares": {"O": 0.95, "Si": 0.0, "Hf": 0.04, "Tc": 0.0, "Ti": 0.01}, "lowest_empty_state_shares": {"O": 0.48, "Si": 0.0, "Hf": 0.03, "Tc": 0.49, "Ti": 0.0}, "threshold_shift_V": 0.156, "largest_force_left_eV_per_angstrom": 0.074, "dopants": {"Tc": {"effective_coordination_number": 4.11, "oxygen_bond_angstrom": 1.744, "share_of_its_oxygens_on_Si": 0.0, "share_of_its_oxygens_on_Hf": 0.67}, "Ti": {"effective_coordination_number": 4.06, "oxygen_bond_angstrom": 1.838, "share_of_its_oxygens_on_Si": 0.26, "share_of_its_oxygens_on_Hf": 0.65}}, "Si_O_Si_bridges": 43, "oxygens_on_one_Si": 10, "O_O_bonds": 0}, "structure_from_the_learned_potentials": {"cell_angstrom": [10.5, 10.5, 30.0], "elements": "O O O Si O O O Si Si Si O O O O Si O O O O O O O O O O Si Si O O O Si Si O Si O O Si O O O Si Si Si O Si O O Si O O O O O O O O Si O Si O O Si Si O Si O Si Si O Si O O O Hf O O Hf O O Hf O O O Hf O O Hf Hf Hf O O Hf Hf O O O Hf Hf O O O O O O O Hf O Hf Hf Hf O O O O O O O Hf O O Hf O O Hf O Hf O O O Hf Hf O Hf O O O O O O O O Hf Hf O O O O O Tc O O O O O O Ti O O Ti O O O Ti O O Ti Ti Tc Ti O O", "tags": "100111011010110110000010100110101110001000001010011100100010110000110111221221111112122221112211212222122111121212221111221121111111212112222121111111111111111111111111111", "positions_angstrom": [[8.63, 9.085, 11.921], [8.244, 7.063, 5.194], [1.873, 1.411, 7.014], [9.352, 3.577, 15.552], [2.516, 5.482, 16.73], [2.326, 6.276, 10.222], [1.326, 9.439, 7.283], [7.122, 3.827, 10.513], [9.77, 2.907, 9.536], [7.905, 9.722, 8.49], [6.065, 9.994, 12.191], [9.821, 8.393, 6.473], [7.118, 4.38, 12.0], [3.613, 8.127, 16.225], [4.308, 3.884, 6.403], [2.049, 0.877, 11.634], [5.77, 3.117, 10.028], [9.495, 9.501, 8.82], [7.973, 9.884, 5.279], [5.726, 4.216, 5.68], [7.394, 2.097, 5.547], [3.8, 10.243, 7.508], [9.944, 0.802, 12.136], [7.485, 3.846, 7.596], [7.318, 5.242, 9.647], [7.238, 3.66, 5.983], [0.405, 1.994, 6.763], [0.47, 2.627, 10.546], [5.675, 2.607, 13.295], [1.698, 5.361, 7.75], [5.561, 6.828, 12.671], [2.68, 9.256, 8.13], [4.992, 8.099, 13.656], [2.151, 9.799, 11.276], [8.285, 2.682, 10.198], [7.784, 0.582, 7.609], [1.443, 4.853, 6.219], [3.001, 4.612, 5.708], [1.709, 0.062, 16.115], [8.394, 4.509, 5.205], [8.338, 4.94, 8.454], [3.43, 1.327, 7.403], [1.965, 6.646, 8.689], [0.536, 7.417, 8.746], [7.118, 9.05, 11.39], [4.382, 4.26, 8.007], [9.714, 4.468, 9.21], [0.031, 8.687, 7.875], [7.431, 8.528, 7.451], [2.315, 9.613, 9.68], [4.359, 0.164, 14.104], [6.589, 7.528, 11.637], [0.649, 3.451, 6.126], [0.347, 5.81, 5.416], [7.069, 9.57, 9.847], [4.195, 2.248, 6.316], [9.213, 5.822, 5.731], [9.158, 5.789, 7.358], [4.693, 9.611, 12.976], [9.852, 1.128, 5.883], [3.401, 3.985, 10.529], [0.715, 1.757, 11.861], [8.248, 0.815, 6.055], [3.086, 7.684, 8.07], [8.273, 8.459, 6.036], [10.147, 2.132, 8.158], [3.072, 5.357, 11.339], [4.329, 3.344, 9.372], [3.798, 1.894, 8.875], [9.953, 9.733, 12.574], [3.501, 9.244, 11.954], [0.869, 2.734, 13.113], [9.319, 1.006, 22.53], [5.395, 9.842, 23.231], [8.662, 4.759, 19.738], [4.121, 2.7, 24.428], [5.594, 6.163, 22.918], [0.642, 9.84, 20.664], [9.674, 7.961, 21.938], [4.206, 4.463, 20.211], [2.18, 4.361, 19.876], [5.968, 0.087, 18.937], [5.644, 3.625, 15.522], [3.015, 7.725, 24.174], [2.27, 1.516, 18.418], [1.227, 4.376, 22.735], [5.488, 2.63, 22.888], [7.949, 0.963, 24.066], [0.557, 6.372, 22.718], [9.896, 2.509, 18.953], [6.271, 4.695, 18.974], [0.59, 0.977, 19.37], [2.775, 4.379, 24.037], [3.576, 9.68, 24.623], [9.321, 3.942, 22.2], [7.444, 6.796, 21.865], [0.156, 2.574, 22.995], [7.951, 3.132, 18.665], [6.194, 8.111, 23.72], [7.043, 5.95, 24.415], [3.981, 4.283, 22.392], [6.509, 4.348, 22.511], [0.108, 4.546, 15.084], [8.909, 9.484, 24.028], [1.32, 8.32, 23.265], [10.309, 8.122, 19.754], [0.764, 2.28, 20.99], [5.5, 1.578, 14.957], [7.26, 6.263, 19.922], [8.17, 7.584, 23.589], [8.856, 8.87, 16.375], [9.317, 2.633, 24.547], [8.361, 9.797, 20.059], [1.644, 2.709, 24.6], [1.745, 6.134, 24.479], [1.299, 0.717, 23.06], [5.633, 9.451, 21.218], [4.653, 1.624, 18.635], [8.31, 0.485, 17.541], [5.418, 6.056, 16.711], [10.406, 9.813, 22.466], [4.048, 7.753, 22.516], [4.153, 1.228, 16.621], [7.465, 9.215, 18.049], [6.332, 0.02, 24.806], [2.14, 8.948, 17.295], [1.223, 7.306, 18.348], [9.427, 6.356, 16.586], [1.004, 7.85, 15.675], [4.51, 8.118, 20.151], [0.042, 4.114, 20.316], [7.464, 1.999, 20.253], [8.081, 4.276, 23.913], [0.434, 4.827, 18.322], [6.612, 0.901, 22.501], [3.975, 3.717, 18.148], [0.462, 6.251, 20.678], [6.842, 2.715, 24.396], [9.473, 6.009, 23.925], [3.998, 0.903, 22.552], [4.2, 5.991, 24.437], [8.996, 0.41, 15.669], [2.874, 1.099, 24.199], [4.775, 2.534, 20.458], [6.133, 7.823, 19.078], [2.279, 5.07, 12.732], [0.372, 9.636, 18.304], [4.437, 6.125, 11.772], [2.002, 5.623, 18.305], [2.511, 2.999, 15.263], [6.037, 5.939, 13.935], [0.816, 9.093, 11.907], [8.498, 3.879, 16.885], [6.294, 8.726, 16.452], [9.301, 7.033, 14.001], [6.986, 0.318, 20.549], [8.268, 3.605, 14.347], [8.619, 7.529, 18.909], [1.546, 4.023, 14.094], [5.264, 6.149, 20.851], [3.311, 9.168, 18.948], [3.44, 6.357, 19.267], [5.449, 4.314, 17.2], [9.881, 9.683, 14.193], [10.056, 2.096, 15.736], [6.632, 4.07, 13.733], [5.204, 7.554, 15.705], [9.795, 7.578, 15.512], [2.381, 1.636, 16.484], [6.203, 2.485, 17.744], [7.269, 0.806, 14.945]]}, "structure_after_r2SCAN": {"cell_angstrom": [10.5, 10.5, 30.0], "elements": "O O O Si O O O Si Si Si O O O O Si O O O O O O O O O O Si Si O O O Si Si O Si O O Si O O O Si Si Si O Si O O Si O O O O O O O O Si O Si O O Si Si O Si O Si Si O Si O O O Hf O O Hf O O Hf O O O Hf O O Hf Hf Hf O O Hf Hf O O O Hf Hf O O O O O O O Hf O Hf Hf Hf O O O O O O O Hf O O Hf O O Hf O Hf O O O Hf Hf O Hf O O O O O O O O Hf Hf O O O O O Tc O O O O O O Ti O O Ti O O O Ti O O Ti Ti Tc Ti O O", "tags": "100111011010110110000010100110101110001000001010011100100010110000110111221221111112122221112211212222122111121212221111221121111111212112222121111111111111111111111111111", "positions_angstrom": [[8.681, 9.018, 11.931], [8.244, 7.063, 5.194], [1.873, 1.411, 7.014], [9.546, 3.511, 15.487], [2.865, 5.364, 16.861], [2.343, 6.28, 10.229], [1.326, 9.439, 7.283], [7.124, 3.857, 10.505], [9.768, 2.903, 9.537], [7.905, 9.722, 8.49], [6.127, 9.932, 12.211], [9.821, 8.393, 6.473], [7.163, 4.48, 11.973], [3.912, 7.948, 16.254], [4.308, 3.884, 6.403], [2.088, 0.832, 11.628], [5.759, 3.152, 10.058], [9.495, 9.501, 8.82], [7.973, 9.884, 5.279], [5.726, 4.216, 5.68], [7.394, 2.097, 5.547], [3.8, 10.243, 7.508], [9.997, 0.731, 12.151], [7.485, 3.846, 7.596], [7.309, 5.263, 9.627], [7.238, 3.66, 5.983], [0.405, 1.994, 6.763], [0.449, 2.596, 10.57], [5.939, 2.547, 13.177], [1.698, 5.361, 7.75], [5.618, 6.763, 12.651], [2.68, 9.256, 8.13], [5.045, 8.025, 13.629], [2.208, 9.762, 11.257], [8.278, 2.702, 10.206], [7.784, 0.582, 7.609], [1.443, 4.853, 6.219], [3.001, 4.612, 5.708], [2.085, 0.024, 16.092], [8.394, 4.509, 5.205], [8.338, 4.94, 8.454], [3.43, 1.327, 7.403], [1.965, 6.646, 8.689], [0.536, 7.417, 8.746], [7.172, 9.0, 11.388], [4.382, 4.26, 8.007], [9.713, 4.466, 9.217], [0.031, 8.687, 7.875], [7.431, 8.528, 7.451], [2.347, 9.621, 9.669], [4.429, 0.116, 14.066], [6.65, 7.473, 11.63], [0.649, 3.451, 6.126], [0.347, 5.81, 5.416], [7.096, 9.55, 9.863], [4.195, 2.248, 6.316], [9.213, 5.822, 5.731], [9.158, 5.789, 7.358], [4.743, 9.53, 12.96], [9.852, 1.128, 5.883], [3.374, 3.963, 10.509], [0.751, 1.704, 11.855], [8.248, 0.815, 6.055], [3.086, 7.684, 8.07], [8.273, 8.459, 6.036], [10.147, 2.132, 8.158], [3.099, 5.339, 11.318], [4.329, 3.342, 9.364], [3.798, 1.894, 8.875], [10.036, 9.647, 12.528], [3.552, 9.193, 11.934], [0.974, 2.642, 13.13], [9.755, 0.868, 22.482], [5.832, 9.704, 23.182], [9.033, 4.598, 19.711], [4.558, 2.562, 24.38], [6.031, 6.025, 22.87], [1.042, 9.738, 20.613], [10.106, 7.822, 21.895], [4.618, 4.309, 20.151], [2.54, 4.215, 19.798], [6.361, -0.1, 18.927], [5.929, 3.452, 15.466], [3.451, 7.587, 24.126], [2.717, 1.37, 18.402], [1.663, 4.238, 22.687], [5.925, 2.492, 22.84], [8.385, 0.825, 24.018], [0.994, 6.234, 22.67], [10.308, 2.383, 18.855], [6.63, 4.541, 18.966], [1.013, 0.872, 19.32], [3.211, 4.241, 23.989], [4.012, 9.542, 24.575], [9.756, 3.818, 22.152], [7.872, 6.656, 21.805], [0.593, 2.436, 22.947], [8.344, 2.983, 18.622], [6.631, 7.973, 23.672], [7.48, 5.812, 24.367], [4.418, 4.145, 22.344], [6.946, 4.21, 22.463], [0.378, 4.419, 15.119], [9.345, 9.346, 23.98], [1.757, 8.182, 23.217], [10.596, 8.076, 19.709], [1.152, 2.157, 20.936], [5.723, 1.463, 14.786], [7.633, 6.111, 19.871], [8.606, 7.446, 23.541], [9.126, 8.721, 16.292], [9.754, 2.495, 24.499], [8.812, 9.578, 20.021], [2.08, 2.571, 24.552], [2.182, 5.996, 24.431], [1.735, 0.579, 23.011], [6.086, 9.286, 21.182], [5.072, 1.458, 18.613], [8.568, 0.301, 17.478], [5.737, 5.879, 16.695], [10.843, 9.675, 22.418], [4.485, 7.615, 22.468], [4.578, 1.111, 16.586], [7.764, 9.004, 17.945], [6.769, -0.118, 24.758], [2.491, 8.903, 17.26], [1.542, 7.277, 18.328], [9.835, 6.276, 16.483], [1.351, 7.87, 15.626], [4.895, 7.994, 20.137], [0.402, 3.979, 20.298], [7.921, 1.806, 20.203], [8.517, 4.138, 23.865], [0.756, 4.722, 18.283], [7.048, 0.763, 22.453], [4.402, 3.536, 18.116], [0.877, 6.113, 20.598], [7.279, 2.577, 24.348], [9.91, 5.871, 23.877], [4.435, 0.765, 22.504], [4.636, 5.853, 24.389], [9.176, 0.279, 15.592], [3.311, 0.961, 24.15], [5.206, 2.403, 20.422], [6.479, 7.655, 19.028], [2.348, 5.03, 12.731], [0.695, 9.579, 18.247], [4.494, 6.058, 11.756], [2.261, 5.59, 18.391], [2.831, 2.893, 15.199], [6.099, 5.898, 13.948], [0.876, 9.02, 11.834], [8.715, 3.843, 16.835], [6.575, 8.522, 16.376], [9.744, 6.909, 13.895], [7.442, 0.131, 20.498], [8.497, 3.674, 14.259], [8.975, 7.36, 18.823], [1.756, 3.893, 14.074], [5.664, 6.003, 20.803], [3.682, 9.039, 18.933], [3.734, 6.245, 19.322], [5.853, 4.132, 17.166], [10.081, 9.546, 14.146], [10.134, 1.994, 15.627], [6.813, 4.037, 13.703], [5.465, 7.344, 15.657], [10.162, 7.506, 15.408], [2.824, 1.56, 16.459], [6.609, 2.325, 17.739], [7.458, 0.645, 14.836]]}, "run_times": ["melt and quench of 2 cells with the learned potential PET-MAD, 64 runs (171 atoms): 2,274 to 5,690 s each on 4 vCPUs (AMD EPYC, Intel Xeon).", "r²SCAN relaxation, 128 runs (171 atoms): 137 to 883 s each on 16 vCPUs (AMD EPYC, Intel Xeon).", "HSE06 single point, 3 runs (171 atoms): 1,009 to 1,162 s each on 16 vCPUs (AMD EPYC)."]}